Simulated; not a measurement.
{"formula": "Ca3Rh6As5", "space_group": "Pmmn", "property": "orbital make-up of the electronic states", "method": {"name": "r²SCAN, with Löwdin's projections of the states", "program": "our DFT code", "known_error": "In our tests on 61 crystals, our DFT code and VASP agreed within 0.05 eV on a centre and 1 point on a share nine times in ten, but another choice of orbitals often changes a share by 10 to 60% of itself, and typically moves a centre by 0.1 eV, or by 0.3 for an early metal's d and 0.7 for a metal's p."}, "notes": ["Our DFT code projects the states on free atoms' orbitals, made orthogonal by Löwdin's method, and our own script averages over energy, so counts and shares are approximate.", "A shell's centre is the mean energy of the middle 80% of its filled states, over all its element's atoms, and its marks are the means around their 10% and 90% points. Its count includes its share of the bonds, so a formally empty shell has one too.", "Energies are from the Fermi level, and states are counted down to −12 eV, or −17 for As 4s and As 4p. A shell may have gaps between its marks, so its centre is a mean and needn't be a level. Weight in a distant band can pull a mark far out, and the centre too.", "Densities of states are of both spins, and are converged to about 5%, except beside narrow peaks and in dips. Those at the Fermi level are averaged over about 0.1 eV, so beside a steep edge they take in its tail.", "The rest of the states lies in shells that aren't named, such as most elements' outer s, or in no orbital, as between the atoms. Most metals' empty p shells aren't projected on, so their neighbours' counts and shares take in part of that weight.", "The empty d shell of Ca is projected on for the shares, and not for the counts.", "The d shell of Ca is wide enough to take in part of the neighbours' states, so its weight at the Fermi level can be too high."], "structure": {"origin_choice": 2, "cell": {"a": 3.979, "b": 12.516, "c": 9.993}, "sites": [["Ca", "2a", 0.25, 0.25, 0.2387], ["Ca", "4e", 0.25, 0.5959, 0.2494], ["Rh", "2b", 0.25, 0.75, 0.0076], ["Rh", "2b", 0.25, 0.75, 0.5214], ["Rh", "4e", 0.25, 0.0822, 0.4899], ["Rh", "4e", 0.25, 0.549, 0.8992], ["As", "2a", 0.25, 0.25, 0.6202], ["As", "4e", 0.25, 0.1296, 0.9824], ["As", "4e", 0.25, 0.575, 0.6547]], "relaxed_in": "r²SCAN", "starting_structure": "a calculated one from the Alexandria database"}, "values": {"filled_shells": {"Rh 4d": {"electrons_per_atom": 8.4, "centre_eV": -2.96, "lower_mark_eV": -5.3, "upper_mark_eV": -1.2}, "As 4s": {"electrons_per_atom": 1.6, "centre_eV": -12.12, "lower_mark_eV": -12.8, "upper_mark_eV": -7.1}, "As 4p": {"electrons_per_atom": 3.7, "centre_eV": -4.41, "lower_mark_eV": -6.1, "upper_mark_eV": -1.2}}, "states_at_the_fermi_level_per_eV_per_atom": 0.55, "mean_states_per_eV_per_atom_in_ranges_from_the_fermi_level": {"−1.5 to 0 eV": 0.51, "−0.3 to 0 eV": 0.38, "0 to 0.3 eV": 0.62, "0 to 1.5 eV": 0.54}, "shares_at_the_fermi_level_percent": {"Rh 4d": 55, "As 4p": 26, "Ca 3d": 11, "As 4s": 2, "the rest": 6}, "states_at_the_fermi_level_per_eV_per_atom_of_its_element": {"Ca 3d": 0.29, "Rh 4d": 0.7, "As 4s": 0.029, "As 4p": 0.4}}, "ground_state": {"method": "r²SCAN", "program": "our DFT code", "energy_above_hull_meV_per_atom": 17, "magnetic_order": "none"}, "notes_on_the_results": {"notes": ["Within 1.5 eV of the Fermi level the density of states, per eV and atom and averaged over about 0.1 eV, is highest (0.93) at the lower end of that range. Within 1.5 eV of the Fermi level it is lowest (0.33) at −0.20 eV."]}, "run_times": {"this_property": ["Our DFT code, r²SCAN single point with density of states, 2 runs (28 atoms, 108 k-points, 714-point k-mesh for the density of states): 3.7 to 4.6 min each on 16 vCPUs (Intel Xeon).", "Of these, the runs added for the analysis of the shells (methods run: r²SCAN) used 59 vCPU-minutes.", "Of these, the runs added for the analysis of the Fermi level (methods run: r²SCAN) used 73 vCPU-minutes.", "A calculation may also rest on runs that weren't added for it."]}}